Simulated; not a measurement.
{"formula": "VCo2B4", "space_group": "Immm", "property": "optical response and colour of a metal", "method": {"name": "r²SCAN", "program": "dft", "known_error": "In our tests on 21 metals, its reflectance near 633 nm missed the measured one by 4 percentage points in the median, but by 19 to 28 in copper, TiN and AuAl₂, and in an earlier test by 38 in VN."}, "notes": ["The spectrum is that of independent particles, without local fields or spin–orbit coupling. The free electrons' damping isn't calculated, but taken as 0.1 eV. The transitions between bands are smeared by 0.1 eV, and their lifetimes, which would smooth peaks and dips, are left out.", "A reflectance is a flat surface's at normal incidence, and the colour is that of its mirror reflection in daylight. They and ε are means over polarisations. The film is free-standing and has that mean ε, and the sunlight is AM1.5G. The sphere is far smaller than the wavelength, and a value for a range is a mean over photon energy.", "The lowest plasmon is taken as the first energy at which ε₁ rises through zero with an ε₂ under 2, or under 5 if that zero is sharp."], "values": {"unscreened_plasma_energy_of_free_electrons_eV": 4.27, "least_unscreened_plasma_energy_over_polarisations_eV": 3.42, "polarisation_of_plasmon_and_onset": "along b", "lowest_plasmon_eV": null, "interband_onset_eV": null, "reflectance_percent": {"450 nm": 45, "550 nm": 54, "633 nm": 59, "650 nm": 58}, "permittivity_at_633_nm": {"ε1": 3.8, "ε2": 29}, "interband_ε2": {"0.5 eV": 26, "0.75 eV": 26, "1 eV": 26, "1.25 eV": 28, "1.5 eV": 28, "2 eV": 28, "3 eV": 14, "5 eV": 10}, "colour_CIELAB": {"L*": 79, "a*": 1, "b*": 9, "C*": 9}, "sunlight_absorbed_by_an_opaque_piece_percent": 45, "daylight_through_a_10_nm_film_percent": 21, "width_of_hyperbolic_range_eV": 0.0, "absorption_of_a_small_sphere_in_water_um2_per_um3": {"400 to 700 nm": 14, "700 to 1350 nm": 4.5}, "mean_interband_ε2_from_800_to_2500_nm": 26}, "structure": {"cell": {"a": 2.957, "b": 2.972, "c": 12.227}, "sites": [["V", "2a", 0, 0, 0], ["Co", "4j", 0.5, 0, 0.1851], ["B", "4i", 0, 0, 0.4289], ["B", "4j", 0.5, 0, 0.3508]], "relaxed_in": "r²SCAN", "starting_structure": "a calculated one, made by putting other elements into a structure from the Materials Project or the Crystallography Open Database and relaxing it with the learned potential PET-OMat"}, "ground_state": {"method": "r²SCAN", "program": "dft", "energy_above_hull_meV_per_atom": 0, "magnetic_order": "none"}, "notes_on_the_results": {"notes": ["The free electrons' plasma energy is 4.27 eV (4.2 along a, 5.0 along b and 3.4 along c). The plasmon is given for light polarised along b, where the crystal conducts best. That polarisation's ε₁ first rises through zero at 1.06 eV, but with an ε₂ of 21 that is too damped to count as a plasmon. That polarisation has no plasmon up to 24 eV.", "Up to 8 eV, the mean ε₂ of the transitions between bands has local peaks of 29 at 1.4 eV and 8.5 at 7.4 eV. For light polarised along b, the ε₂ of the transitions between bands is already over 1 at 0.3 eV, the lowest energy that is looked at, so no onset is given.", "At 633 nm, by axis, ε is 7.7 + 31i along a, 10 + 33i along b and −6.4 + 21i along c. Depending on the polarisation, it reflects 58% along a, 58% along b and 61% along c, a contrast of 3 points.", "The absorption of a small sphere of it in water has no strong, clear peak between 0.5 and 5 eV, but rises to 47 μm² per μm³ by 5 eV. The sphere's plasmon needs ε₁ near −3.5 and a small ε₂.", "From 3.44 eV to 6.62 eV, ε₁ is negative for one polarisation and positive for another, and that is the widest of several such stretches. But to count as hyperbolic it has to be larger in size than ε₂ in both, and no such range is 0.05 eV wide. Within that stretch it comes nearest at 6.08 eV, where ε is 4.1 + 8.6i along a, 0.47 + 8.0i along b and −2.3 + 7.7i along c."]}, "run_times": {"this_property": ["r²SCAN single point with independent-particle optics (7 atoms, 1,125 k-points, 67 bands, k·p interpolation between the k-points): 59 s on 4 vCPUs (AMD EPYC)."]}}